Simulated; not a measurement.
{"formula": "YSc3S6", "space_group": "P2_1/m", "property": "effective masses", "method": {"name": "r²SCAN without spin–orbit coupling or phonons, as the bare bands' conductivity masses, averaged over each edge's carriers at 300 K", "program": "The DFT code and BoltzTraP2 26.3.1", "known_error": "In our tests against HSE06 with spin–orbit coupling, r²SCAN's mean masses were 8% off for the electrons of 12 semiconductors and 13% off for the holes of nine, which were mostly too light."}, "notes": ["A carrier's mass is the harmonic mean over directions.", "The distance to the next band is the least at one k-point, among the states within 0.1 eV of the edge."], "structure": {"cell": {"a": 10.63, "b": 3.762, "c": 10.804, "beta": 109.54}, "sites": [["Y", "2e", 0.0488, 0.25, 0.1974], ["Sc", "2e", 0.1612, 0.25, 0.5878], ["Sc", "2e", 0.441, 0.25, 0.3348], ["Sc", "2e", 0.682, 0.25, 0.9992], ["S", "2e", 0.1177, 0.25, 0.965], ["S", "2e", 0.3929, 0.25, 0.559], ["S", "2e", 0.4744, 0.25, 0.1129], ["S", "2e", 0.7335, 0.25, 0.7697], ["S", "2e", 0.7995, 0.25, 0.2504], ["S", "2e", 0.92, 0.25, 0.5913]], "relaxed_in": "r²SCAN", "starting_structure": "a calculated one from the Alexandria database"}, "values": {"electron_mass_mₑ": 0.89, "electron_masses_by_direction_mₑ": {"along b": 0.49, "at 13° from the normal to the ab plane": 1.3, "at 13° from a": 1.9}, "electron_density_of_states_mass_mₑ": 1.1, "effective_density_of_conduction_states_at_300_K_per_cm3": 2.8e+19, "conduction_bottom_at": "Γ", "distance_to_the_next_conduction_band_eV": 0.45, "hole_mass_mₑ": 0.68, "hole_masses_by_direction_mₑ": {"at 3° from [10−1]": 0.32, "along b": 1.4, "at 4° from [101]": 1.7}, "hole_density_of_states_mass_mₑ": 0.92, "effective_density_of_valence_states_at_300_K_per_cm3": 2.2e+19, "valence_top_at": "Γ", "distance_to_the_next_valence_band_eV": 0.36}, "ground_state": {"method": "r²SCAN", "program": "dft", "energy_above_hull_meV_per_atom": 30, "magnetic_order": "none"}, "notes_on_the_results": {"notes": ["The remaining notes are on the crystal's structure and ground state.", "The crystal lies 30 meV per atom above another structure of this formula, one from our own calculations in space group C2/m.", "At its size, the gap in r²SCAN is typically 20 to 40% too narrow, by our tests, and can be under half the real one."]}, "run_times": {"this_property": ["r²SCAN single point with band energies, 6 runs (20 atoms, 24 k-points): from 8 s (bands at 44 k-points) to 35 s (bands at 320 k-points) on 16 vCPUs (AMD EPYC), summing to 2.0 min.", "BoltzTraP2, band interpolation and Boltzmann transport (20 atoms, 4 bands, 577 irreducible k-points): 24 s on 4 vCPUs (AMD EPYC).", "Together these used 34 vCPU-minutes."]}}